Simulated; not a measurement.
{"formula": "CrTi3(PO4)6", "space_group": "R3", "property": "band gap under pressure", "method": {"name": "r²SCAN, from cells of slightly less and more volume with the shape and atoms relaxed, at 0 K", "program": "dft", "known_error": "In our tests of r²SCAN on nine mostly stiff crystals without moments, the gap's dE/d ln V was on average 1.0 eV from the measured one and its dE/dP 7 meV per GPa, though a soft crystal's error per GPa can be many times that."}, "values": {"gap_slope_with_pressure_meV_per_GPa": 26.2, "gap_slope_with_log_volume_eV": -1.43, "least_direct_gap_slope_with_log_volume_eV": -1.41, "hydrostatic_bulk_modulus_GPa": 54.7}, "structure": {"cell": {"a": 8.424, "c": 21.618}, "sites": [["Cr", "3a", 0, 0, -0.0013], ["Ti", "3a", 0, 0, 0.2172], ["Ti", "3a", 0, 0, 0.4985], ["Ti", "3a", 0, 0, 0.7212], ["P", "9b", 0.0016, 0.2806, 0.1087], ["P", "9b", 0.0096, 0.7247, 0.6086], ["O", "9b", 0.0458, 0.8344, 0.2654], ["O", "9b", 0.0094, 0.183, 0.0486], ["O", "9b", -0.0039, 0.1869, 0.7684], ["O", "9b", 0.0659, 0.8527, 0.5533], ["O", "9b", 0.1465, 0.6664, 0.3346], ["O", "9b", 0.1816, 0.463, 0.8301], ["O", "9b", 0.1905, 0.4507, 0.1168], ["O", "9b", 0.1651, 0.6752, 0.6178]], "relaxed_in": "r²SCAN", "starting_structure": "a calculated one from the Materials Project"}, "ground_state": {"method": "r²SCAN", "program": "dft", "energy_above_hull_meV_per_atom": 63, "band_gap_eV": 0.72, "magnetic_order": "none"}, "notes_on_the_results": {"notes": ["With 2% less and more volume (steps of 0.02 in ln V), and the shape and atoms relaxed, the pressure changes by +1.12 and −1.07 GPa, which is a bulk modulus of 54.7 GPa. Each 1% of volume changes a by 0.25% and c by 0.50%.", "The r²SCAN gap changes by +31 meV when squeezed and by −27 meV when stretched, so dE/d ln V is −1.43 eV and dE/dP is 26.2 meV per GPa.", "The least direct gap changes by +29 meV when squeezed and by −27 meV when stretched, so its dE/d ln V is −1.41 eV and its dE/dP is 25.7 meV per GPa.", "The remaining notes are on the crystal's structure and ground state.", "At its size, the gap in r²SCAN is typically 20 to 40% too narrow, by our tests, and can be under half the real one."]}, "run_times": {"this_property": ["r²SCAN relaxation in a fixed cell, 7 runs (34 atoms, 98 k-points): from 34 s (4 steps) to 70 s (8 steps) on 16 vCPUs (AMD EPYC), summing to 5.3 min.", "r²SCAN single point with band energies, 3 runs (34 atoms, 4×4×4 k-mesh, bands at 32 k-points): 16 to 22 s each on 16 vCPUs (AMD EPYC), summing to 55 s.", "Together these used 99 vCPU-minutes."]}}